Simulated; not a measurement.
{"formula": "Sc5Co2AgIn2", "space_group": "P4/mbm", "property": "relaxed structure and formation energy", "method": {"name": "r²SCAN", "program": "dft", "known_error": "On alloys and other crystals with few anions or none in our tests, it missed measured formation enthalpies by 0.05 eV per atom and volumes by 1.5% on average. Its competing phases and elements may have used any of our builds. Put on one zero, their energies agreed within 0.13 meV per atom in nine of ten, but about one magnetic run in fifty ended in another state."}, "notes": ["A learned potential took the relaxation's first steps, and DFT finished it. No distortion of lower symmetry was looked for, except any that an order of spins or orbitals brings, so the crystal may be unstable against one.", "The hull is built from a list of measured and predicted phases of these elements, in the same method. Most of those were relaxed by a learned potential and then loosely by DFT, which in a few left the potential's cell as it was.", "In our tests the cohesive energies of 22 transition metals missed by 0.4 eV per atom on average, and a compound carries its elements' errors in proportion.", "The states at the Fermi level are averaged over about 0.1 eV.", "A label such as Sc1 counts that element's sites, in the structure's order.", "Our list of phases has no other structure of this formula, so none was compared.", "r²SCAN puts the magnetic metals Cr, Fe and Co too low in energy beside many of their compounds, so one that has been made can seem unstable, most of all where that element is among its competing phases. In our tests, the formation energies of CoSb, Co₂P, Zr₂Co, HfCo₂, FeGe, FeSi and Cr₃Si lay about 0.1 to 0.2 eV per atom above measured ones, but those of Pt's alloys with Cr or Fe (CrPt₃, FePt, FePt₃ and Fe₃Pt) lay about as far below."], "structure": {"cell": {"a": 10.889, "c": 3.3}, "sites": [["Sc", "2c", 0, 0.5, 0.5], ["Sc", "8j", 0.0737, 0.2094, 0.5], ["Co", "4g", 0.3685, 0.8685, 0], ["Ag", "2a", 0, 0, 0], ["In", "4g", 0.1736, 0.6736, 0]], "relaxed_in": "r²SCAN", "before_relaxation": {"source": "a calculated one from the Alexandria database", "space_group": "P4/mbm", "cell": {"a": 10.89, "c": 3.347}, "sites": [["Sc", "2c", 0, 0.5, 0.5], ["Sc", "8j", 0.0737, 0.2089, 0.5], ["Co", "4g", 0.3689, 0.8689, 0], ["Ag", "2a", 0, 0, 0], ["In", "4g", 0.1734, 0.6734, 0]]}}, "values": {"formation_energy_eV_per_atom": -0.311, "energy_above_hull_meV_per_atom": 119, "cohesive_energy_eV_per_atom": 4.04, "band_gap_eV": 0.0, "states_at_fermi_level_per_eV_per_atom": 0.51, "unenhanced_sommerfeld_coefficient_mJ_per_K2_per_mol_of_atoms": 1.21, "density_g_per_cm3": 5.77, "volume_Å3_per_atom": 19.57, "magnetic_order": "none", "dimensions_of_bonding": 3, "is_polar": false, "nearest_neighbours_Å": {"Sc–Co": 2.47, "Sc–Ag": 2.93, "Co–In": 3.0}, "neighbours": {"Sc1": "4 Co at 2.61 Å, 4 In at 3.14 Å and 6 Sc (4 at 3.26 and 2 at 3.30 Å)", "Sc2": "2 Co at 2.47 Å (84° apart), 2 Ag at 2.93 Å, 4 In (2 at 3.23 and 2 at 3.41 Å) and 6 Sc at 3.26 to 3.42 Å", "Co": "6 Sc (4 at 2.47 and 2 at 2.61 Å), 3 In (1 at 3.00 and 2 at 3.35 Å) and 2 Co at 3.30 Å", "Ag": "8 Sc at 2.93 Å and 2 Ag at 3.30 Å", "In": "3 Co (1 at 3.00 and 2 at 3.35 Å), 10 Sc (2 at 3.14, 4 at 3.23 and 4 at 3.41 Å) and 2 In at 3.30 Å"}, "lowest_mixture_of_other_formulas": [{"formula": "Sc2CoIn", "space_group": "P4/mmm", "share_of_atoms": 0.667, "formation_energy_eV_per_atom": -0.466, "structure_is_from": "OQMD"}, {"formula": "Sc2CoAg", "space_group": "P4/mmm", "share_of_atoms": 0.133, "formation_energy_eV_per_atom": -0.314, "structure_is_from": "Alexandria"}, {"formula": "ScAg2", "space_group": "I4/mmm", "share_of_atoms": 0.1, "formation_energy_eV_per_atom": -0.292, "structure_is_from": "the Materials Project"}, {"formula": "Sc2In", "space_group": "P6_3/mmc", "share_of_atoms": 0.1, "formation_energy_eV_per_atom": -0.477, "structure_is_from": "the Materials Project"}], "energy_above_that_mixture_meV_per_atom": 119}, "notes_on_the_results": {"notes": ["The formation energy is relative to hcp Sc (ferromagnetic in r²SCAN, unlike the real metal; the moments lower that metal by about 40 meV per Sc atom), ferromagnetic fcc Co (lower in r²SCAN than its usual form), fcc Ag and tetragonal In.", "No lower state came from starting with parallel or opposed spins."]}, "run_times": {"relaxation_and_ground_state": ["The learned potential PET-OMat, first guess at the structure, which DFT may not use (20 atoms): 9 s on 4 vCPUs (Intel Xeon).", "r²SCAN single point, 2 runs (20 atoms): 29 s (108 k-points, light settings) and 89 s (32 k-points, spin-polarised) on 4 vCPUs (Intel Xeon).", "r²SCAN single point, 9 runs: from 25 s (20 atoms, 108 k-points, spin-polarised, light settings) to 1.9 min (40 atoms, 54 k-points, spin-polarised, light settings) on 16 vCPUs (Intel Xeon), summing to 7.2 min.", "r²SCAN relaxation, 2 runs (20 atoms): 26 s (108 k-points, 6 steps) and 30 s (256 k-points, 4 steps) on 16 vCPUs (Intel Xeon).", "r²SCAN single point with band energies (20 atoms, 108 k-points, bands at 90 k-points): 29 s on 16 vCPUs (Intel Xeon).", "Together these used 2.4 vCPU-hours."]}}